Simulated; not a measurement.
{"material": "amorphous Co₆₂B₂₂Zr₁₆", "nominal_atomic_percent": {"B": 22.0, "Co": 62.0, "Zr": 16.0}, "how_its_cells_were_made": "The learned potential PET-OMat-S 1.0 cooled 4 melts of about 100 atoms (starting temperature 3000 to 3300 K) at 83 to 91 K/ps, with its pressure corrected to DFT's, to 45% of their starting temperature, and then to 300 K in a few ps. VASP, in r²SCAN at one k-point, with collinear spin from a ferromagnetic start, then relaxed each glass's atoms and volume at 0 K. So fast a quench leaves more disorder than a real glass has, and the composition may really crystallise or unmix.", "cell": "Number 3 of 4. One cell's values scatter about the glass's.", "atoms_in_the_cell": {"B": 22, "Co": 62, "Zr": 16}, "structure": {"method": "A learned potential's quench, relaxed in r²SCAN by VASP.", "cubic_cell_side_angstrom": 10.418, "positions_angstrom": {"B": [[3.3, 2.17, 8.4], [9.32, 6.76, 10.37], [5.23, 0.6, 3.84], [2.69, 7.51, 7.77], [8.28, 0.99, 6.24], [6.14, 3.59, 8.32], [5.93, 5.87, 1.11], [3.83, 5.51, 3.31], [5.61, 7.52, 1.75], [0.22, 5.51, 6.53], [2.51, 8.28, 4.62], [0.96, 0.39, 7.13], [3.55, 0.78, 3.33], [7.02, 4.54, 1.72], [9.05, 2.72, 6.74], [8.66, 9.69, 2.71], [8.9, 1.13, 3.11], [6.02, 0.19, 1.2], [7.21, 5.05, 8.01], [8.98, 1.82, 9.84], [5.08, 9.68, 8.82], [2.61, 3.29, 5.44]], "Co": [[8.64, 4.69, 6.38], [2.88, 8.39, 1.22], [8.58, 0.57, 1.03], [4.69, 7.83, 8.12], [7.08, 8.94, 1.53], [2.14, 1.56, 1.95], [6.12, 4.66, 6.12], [6.53, 4.82, 10.02], [0.2, 1.76, 0.64], [0.97, 7.68, 10.39], [8.24, 2.84, 2.27], [6.98, 0.65, 2.92], [1.59, 7.29, 6.1], [4.43, 3.47, 9.3], [9.51, 10.03, 7.11], [6.98, 6.82, 7.01], [7.97, 1.03, 8.3], [1.7, 0.71, 9.01], [4.13, 4.5, 4.97], [4.99, 8.78, 0.18], [1.01, 8.95, 7.95], [2.36, 9.7, 3.06], [4.75, 9.65, 2.36], [2.92, 8.96, 9.29], [3.77, 7.54, 3.18], [10.22, 1.85, 8.18], [0.13, 4.12, 8.03], [6.94, 2.56, 6.67], [0.16, 2.56, 3.29], [4.08, 1.85, 4.97], [8.47, 2.36, 4.71], [5.18, 5.48, 8.06], [2.85, 3.22, 3.37], [5.73, 5.85, 3.05], [6.84, 10.17, 9.8], [5.48, 1.33, 8.27], [4.81, 1.73, 2.2], [10.33, 1.31, 5.65], [9.23, 8.19, 8.74], [9.0, 5.84, 8.52], [8.55, 7.68, 3.23], [10.34, 6.19, 1.63], [0.84, 6.6, 8.29], [1.81, 3.01, 9.73], [8.75, 10.07, 4.7], [4.05, 9.63, 4.75], [7.15, 6.22, 4.8], [1.18, 3.92, 1.69], [0.18, 0.23, 2.7], [1.86, 1.26, 4.5], [1.27, 5.25, 10.14], [4.54, 2.96, 6.87], [2.3, 6.08, 1.85], [9.85, 10.25, 9.55], [8.23, 3.39, 8.57], [1.26, 9.96, 0.67], [1.95, 2.17, 6.93], [0.37, 3.63, 5.65], [7.85, 6.4, 1.4], [9.29, 8.57, 0.87], [0.99, 9.6, 5.34], [6.36, 0.78, 5.39]], "Zr": [[6.14, 3.22, 3.78], [9.33, 7.57, 5.98], [4.12, 4.0, 1.24], [6.91, 7.38, 9.64], [9.0, 4.89, 3.54], [6.82, 9.4, 7.09], [1.65, 5.45, 4.36], [3.48, 10.34, 7.04], [2.62, 4.77, 7.49], [6.43, 8.65, 4.03], [0.46, 8.13, 3.09], [6.66, 2.35, 0.25], [3.8, 6.42, 10.04], [9.26, 4.2, 0.36], [3.87, 0.81, 0.0], [4.34, 6.99, 5.75]]}}, "density": {"method": "The volume that VASP's r²SCAN gave after the learned potential's quench.", "known_error": "Against 31 measured amorphous metals it was 3% high on average, and its root-mean-square error in a change was 9%.", "g_per_cm3": 7.86}}